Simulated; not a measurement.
{"formula": "ZnBe2S3", "space_group": "Fdd2", "property": "point defect", "of": {"defect": "Zn on S's site", "site": ["S", "16b", 0.0162, 0.0825, 0.6174]}, "method": {"name": "r²SCAN supercell at one k-point, searched from several starting structures in PBEsol, corrected for its size, and set against HSE06's band edges", "program": "VASP 6.6.1, with our DFT code for the band edges and the permittivity, and pydefect 0.10.1 for the correction"}, "notes": ["The remaining notes are on the crystal's structure and ground state.", "The gap in r²SCAN is typically 20 to 30% too narrow, by our tests."], "caution": "Some of these results are doubtful; see the notes after them.", "structure": {"cell": {"a": 7.148, "b": 21.424, "c": 10.031}, "sites": [["Zn", "16b", 0.0017, 0.1696, 0], ["Be", "8a", 0, 0, 0.0005], ["Be", "8a", 0, 0, 0.4999], ["Be", "16b", 0.0009, 0.1656, 0.4991], ["S", "16b", 0.0018, 0.2576, 0.1332], ["S", "16b", 0.0161, 0.4212, 0.6233], ["S", "16b", 0.0162, 0.0825, 0.6174]], "relaxed_in": "r²SCAN", "starting_structure": "a calculated one from the Alexandria database"}, "values": {"host_band_gap_eV": 4.1, "stable_charges": [2, 1, 0, -1], "transition_levels": [{"charges": "+2/+1", "above_valence_band_eV": 1.97, "below_conduction_band_eV": 2.13}, {"charges": "+1/0", "above_valence_band_eV": 2.5, "below_conduction_band_eV": 1.6}, {"charges": "0/-1", "above_valence_band_eV": 3.23, "below_conduction_band_eV": 0.87}], "formation_energy_with_fermi_level_at_valence_band_top_eV": {"+2": -0.45, "+1": 1.52, "0": 4.03, "-1": 7.26, "-2": 11.57, "-3": 15.76, "-4": 20.41}, "formation_energy_with_fermi_level_in_mid_gap_eV": 3.57, "growth_for_these_energies": {"favours_the_defect": "most", "chemical_potentials_from_elements_at_0_K_eV": {"Zn": 0.0, "S": -1.96}, "in_equilibrium_with": ["the phases into which the crystal would decompose, in its place", "elemental Zn", "solid ZnS from the Materials Project"]}, "opposite_growth": {"chemical_potentials_from_elements_at_0_K_eV": {"Zn": -1.96, "S": 0.0}, "in_equilibrium_with": ["the phases into which the crystal would decompose, in its place", "elemental S", "solid ZnS from the Materials Project"], "adds_to_formation_energy_eV": 3.93}, "unpaired_electrons": {"+2": 0, "+1": 1, "0": 0, "-1": 1}, "capture_of_a_carrier": {"charge_before": 2, "captures": "electron", "zero_phonon_line_eV": 2.13, "relaxation_energy_eV": 0.69, "mean_phonon_energy_meV": 37, "huang_rhys_factor": 18.5, "classical_barrier_to_nonradiative_capture_eV": 0.75, "emission_peak_if_radiative_eV": 1.44, "emission_width_at_300_K_eV": 0.48}}, "ground_state": {"method": "r²SCAN", "program": "our DFT code", "energy_above_hull_meV_per_atom": 19, "magnetic_order": "none"}, "notes_on_the_results": {"notes": ["Charges from +2 to −4 were calculated, in a supercell of 72 atoms whose images lie 10.0 Å apart. There, at one mean-value k-point, away from Γ, VASP relaxed 25 defect structures with PBEsol, and then, with r²SCAN, the best at each charge that the defect held. A relaxation stops, often at its first step in the second functional, once it is predicted to gain under 4 meV more in the first or 8 meV in the second, and that gain is counted. One that runs out of steps may have up to 50 meV left. The size correction (after Kumagai and Oba) uses a static permittivity of 7.7 to 7.8 by axis. Of three sites it is on the one that is lowest at a charge of −4, by 0.15 and 0.17 eV in PBEsol. Its other charges were started only there, and on another site its levels may differ.", "Aligned by the mean electrostatic potential, HSE06's valence-band top lies 0.46 eV below r²SCAN's, and its conduction-band bottom 0.09 eV above r²SCAN's, whose gap is 3.56 eV with the supercell's settings. Unless it is said below, a deep level stays put while those edges move, so its depth changes by that edge's shift.", "At a charge of −1, with one unpaired electron and 80% of the atoms' spin on one Zn and two Be, it has 3 Be at 2.19 to 2.36 Å and 1 Zn at 2.36 Å, where S had 3 Be at 2.14 Å and 1 Zn at 2.31 Å, and lies 0.4 Å off the site, and one Zn atom has moved 0.9 Å off its site. At a charge of 0, it has 3 Be at 2.28 to 2.33 Å and 1 Zn at 2.38 Å, where S had 3 Be at 2.14 Å and 1 Zn at 2.31 Å, and lies 0.3 Å off the site, and one Zn atom has moved 0.7 Å off its site. At a charge of +1, with one unpaired electron and 55% of the atoms' spin on one Zn and one Be, it has 3 Be at 2.29 to 2.68 Å and 1 Zn at 2.49 Å, where S had 3 Be at 2.14 Å and 1 Zn at 2.31 Å. At a charge of +2, it has 3 Be at 2.60 to 2.69 Å and 1 Zn at 2.62 Å, where S had 3 Be at 2.14 Å and 1 Zn at 2.31 Å.", "These energies put the crystal 19 meV per atom above its competing phases of other formulas, which is within the functional's error, so it is taken as level with them, which narrows the chemical potentials' range or fixes them.", "At a charge of +2 the defect can capture an electron from the conduction-band bottom, which frees 2.13 eV. The atoms then move, by 3.5 amu^½ Å in mass-weighted distance, and give 0.69 eV to phonons, so the emission peaks at 1.44 eV. Of that relaxation, 0.11 eV is the correction for the cell's size, mostly for the ions' polarisation beyond it. The motion and its forces are only those within the cell. By the forces that set off that motion, the phonons' mean energy is 37 meV, and so the Huang–Rhys factor is 18. That makes the band 0.38 eV wide at half its height in the cold, and 0.48 eV at 300 K. The two states' parabolas cross 0.75 eV up, which is the classical barrier to capture without light. Any error in HSE06's gap passes into these energies. Stiff modes rule the phonons' mean energy, so the Huang–Rhys factor is a lower bound. In our tests in GaN, this method's emission peaks were 0.15 to 0.9 eV too low.", "With the Fermi level less than 0.22 eV above the valence-band top its energy is below zero, so it would form until it had pushed the Fermi level back.", "The size correction reaches 3.6 eV, so the energy at a charge of −3 and −4 is less sure. Only the nearest neighbours are listed, so longer bonds may be left out. HSE06 often makes so wide a gap too narrow, by a few tenths of an eV or, in the widest, by over 2 eV, so levels may lie further from one edge or both than is given, and one just inside the true gap may be missed. The edges' error also passes into the formation energies of charged states, and of those with a shallow or localised carrier."], "on_the_method": {"known_error": "This sort of defect wasn't checked systematically, but donors' levels deeper than 0.1 eV were 0.4 eV from measured ones on average, and anion vacancies' 0.6 eV; formation energies were 0.5 eV off for Schottky and Frenkel pairs, nearly all in halides, and a like calculation of neutral oxygen vacancies was 0.8 eV off."}}, "run_times": {"this_property": ["Our DFT code, r²SCAN single point (24 atoms, 32 k-points): 13 s on 4 vCPUs (Intel Xeon).", "Our DFT code, HSE06 single point with band energies (24 atoms, 15 k-points, bands at 1 k-point): 45 s on 16 vCPUs (AMD EPYC).", "Our DFT code, r²SCAN single point with band energies (24 atoms, 63 k-points, bands at 4 k-points): 18 s on 4 vCPUs (Intel Xeon).", "Our DFT code, r²SCAN DFPT Γ-point phonons, permittivity and Born charges with their ground state (24 atoms, 32 k-points, further k-points of its own for the field's response): 78 s on 16 vCPUs (AMD EPYC).", "pydefect, finite-size charge corrections, 30 runs: 1 to 4 s each on 4 vCPUs (AMD EPYC), summing to 76 s.", "Its runs, timed or not, include those on the perfect crystal, and any on an element, but not those behind its hull of competing phases."]}}